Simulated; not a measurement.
{"formula": "Tl2HfCl6", "space_group": "Fm-3m", "property": "effective masses", "method": {"name": "r²SCAN+rVV10 without spin–orbit coupling or phonons, as the bare bands' conductivity masses, averaged over each edge's carriers at 300 K", "program": "The DFT code and BoltzTraP2 26.3.1", "known_error": "In our tests against HSE06 with spin–orbit coupling, r²SCAN's mean masses were 8% off for the electrons of 12 semiconductors and 13% off for the holes of nine, which were mostly too light."}, "notes": ["The distance to the next band is the least at one k-point, among the states within 0.1 eV of the edge.", "Spin–orbit coupling on its heavy atoms can change the masses markedly.", "The remaining notes are on the crystal's structure and ground state.", "The gap of a halide in r²SCAN+rVV10 is typically 25 to 35% too narrow, by our tests."], "caution": "Some of these results are doubtful; see the notes after them.", "structure": {"cell": {"a": 9.894}, "sites": [["Tl", "8c", 0.25, 0.25, 0.25], ["Hf", "4a", 0, 0, 0], ["Cl", "24e", 0.247, 0, 0]], "relaxed_in": "r²SCAN+rVV10", "starting_structure": "a calculated one, made by putting other elements into a structure from the Materials Project or the Crystallography Open Database and relaxing it with the learned potential PET-OMat"}, "values": {"electron_mass_mₑ": 2.1, "electron_density_of_states_mass_mₑ": 5.3, "effective_density_of_conduction_states_at_300_K_per_cm3": 3e+20, "conduction_bottom_at": "Γ", "distance_to_the_next_conduction_band_eV": 0.0, "hole_mass_mₑ": 1.5, "hole_density_of_states_mass_mₑ": 5.6, "effective_density_of_valence_states_at_300_K_per_cm3": 3.3e+20, "valence_top_at": "X", "distance_to_the_next_valence_band_eV": 0.0}, "ground_state": {"method": "r²SCAN+rVV10", "program": "dft", "energy_above_hull_meV_per_atom": 0, "magnetic_order": "none"}, "notes_on_the_results": {"notes": ["Three bands meet at the conduction bottom, to within 5 meV.", "HSE06 puts the conduction bottom at L, so the electrons' masses may differ from these."]}, "run_times": {"this_property": ["r²SCAN+rVV10 single point with band energies, 2 runs (9 atoms, 4×4×4 k-mesh): 6 s (bands at 5 k-points) and 7 s (bands at 16 k-points) on 4 vCPUs (Intel Xeon).", "r²SCAN+rVV10 single point with band energies, 4 runs (9 atoms, 4×4×4 k-mesh): from 8 s (bands at 84 k-points) to 12 s (bands at 320 k-points) on 16 vCPUs (AMD EPYC), summing to 41 s.", "BoltzTraP2, band interpolation and Boltzmann transport (9 atoms, 9 bands, 308 irreducible k-points): 10 s on 4 vCPUs (AMD EPYC).", "Together these used 12 vCPU-minutes."]}}